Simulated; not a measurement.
{"material": "monolayer GaTe on ZrSiS", "family": "contacts to monolayer semiconductors", "design": {"channel": "GaTe", "contact": "ZrSiS", "face": null}, "system": "monolayer GaTe on ZrSiS", "channel": "GaTe", "contact": "ZrSiS", "contact_structure": "ZrSiS type", "contact_face": "(001)", "method": "One unstrained sheet on a slab of the contact, relaxed in r²SCAN+rVV10 by our DFT code, with 0.1 eV of Gaussian smearing, from a structure that the learned potential PET-MAD had chosen and relaxed. The free sheet's HSE06 band edges, with spin–orbit shifts from r²SCAN in VASP, are placed by the electrostatic potential at the sheet's innermost atoms. The values are the cells' weighted mean.", "check_against_measurements": {"summary": "Against published spectra of 18 monolayers on clean conductors (such as those of Bruix et al.), hole barriers were 0.20 eV off (root mean square, and 0.64 at worst), and the change from one channel to another 0.13 eV off, while three monolayer transistors' electron barriers (Xing et al. and Liu et al.) were 0.16 to 0.63 eV under the calculated ones. The change from one contact to another is much less sure: in those spectra it was 0.23 eV off, no better than predicting no change (0.20), and in devices, mostly of thicker flakes that were calculated as one sheet, it was 0.34 eV off against 0.42, a gain that rests on one laboratory's series, with only 5 of 14 large calculated changes measured at half their size or more. One more measured contact gave no result, as its relaxation didn't settle. A later comparison, with one spectrum each of MoSSe, WSSe, PtTe₂, phosphorene, arsenene and PbI₂ (such as that of Sakano et al.), was worse: their hole barriers were 0.38 eV off (0.73 for phosphorene), and a change of channel 0.41 eV, against 0.73 for predicting none. Beyond those, only the dichalcogenides of Mo and W, PtSe₂, InSe and GaSe were compared. The other properties, the metallic compounds and most of the other contacts weren't.", "properties": {"electron barrier": {"bar": "missed, with an error of 0.23 eV in a change of contact in spectra, against 0.20 for predicting no change, though it met the bar in devices and, over all the spectra, for a change of channel", "least_change_taken_as_resolved": "0.45 eV"}, "hole barrier": {"bar": "missed, with an error of 0.23 eV in a change of contact in spectra, against 0.20 for predicting no change, though it met the bar in devices and, over all the spectra, for a change of channel", "least_change_taken_as_resolved": "0.45 eV"}}, "failed": {"a barrier's change between two contacts, against spectra": "an error in a change of 0.23 eV, against a bar of 0.40 and 0.20 for predicting no change, though it beat that against devices"}}, "limits": "This is an ideal, clean and static contact to an undoped sheet, unlike a metal that is evaporated straight onto one. The free sheet's edges are moved rigidly, which leaves out the contact's screening of the gap and the mixing of their states. Barriers read from transistors can be far lower. Only pure Fe, Co and Ni have spin, and no charge density wave is looked for, though a contact's free top layer can relax into one. The sheet can shift one thin slab's work function by up to about 0.3 eV.", "definitions": "The electron barrier is the sheet's conduction edge less the Fermi level, and the hole barrier the Fermi level less its valence edge. The spacing is between the two facing planes of atoms. The work of separation parts the two without letting either relax.", "free_sheet": {"structure": "GaSe type", "lattice_A": [4.064, 4.064], "ionisation_energy_eV": 5.626, "electron_affinity_eV": 3.504}, "values": {"electron_barrier_eV": 1.176, "hole_barrier_eV": 0.946, "work_function_of_slab_underside_eV": 4.808, "vacuum_level_change_on_adding_sheet_eV": -0.123, "rigid_work_of_separation_J_per_m2": 0.289, "spacing_between_outer_planes_A": 3.285}, "cells": [{"contact_thickness": "2 layers", "contact_strains": [0.0029, -0.0074], "area_A2": 100.12, "weight": 1, "values": {"electron_barrier_eV": 1.176, "hole_barrier_eV": 0.946, "work_function_of_slab_underside_eV": 4.808, "vacuum_level_change_on_adding_sheet_eV": -0.123, "rigid_work_of_separation_J_per_m2": 0.289, "spacing_between_outer_planes_A": 3.285}, "largest_force_eV_per_A": 0.003, "structure_from_learned_potential": {"cell_A": [[-0.0, 7.039, 0.0], [-14.223, -3.519, 0.0], [0.0, 0.0, 36.752]], "symbols": ["Ga", "Ga", "Te", "Te", "Ga", "Ga", "Te", "Te", "Ga", "Ga", "Te", "Te", "Ga", "Ga", "Te", "Te", "Ga", "Ga", "Te", "Te", "Ga", "Ga", "Te", "Te", "Ga", "Ga", "Te", "Te", "S", "S", "S", "S", "S", "S", "S", "S", "Zr", "Zr", "Zr", "Zr", "Zr", "Zr", "Zr", "Zr", "Si", "Si", "Si", "Si", "Si", "Si", "Si", "Si", "Si", "Si", "Si", "Si", "Si", "Si", "Si", "Si", "Zr", "Zr", "Zr", "Zr", "Zr", "Zr", "Zr", "Zr", "S", "S", "S", "S", "S", "S", "S", "S", "S", "S", "S", "S", "S", "S", "S", "S", "Zr", "Zr", "Zr", "Zr", "Zr", "Zr", "Zr", "Zr", "Si", "Si", "Si", "Si", "Si", "Si", "Si", "Si", "Si", "Si", "Si", "Si", "Si", "Si", "Si", "Si", "Zr", "Zr", "Zr", "Zr", "Zr", "Zr", "Zr", "Zr", "S", "S", "S", "S", "S", "S", "S", "S"], "positions_A": [[-22.568, 2.916, 28.458], [-22.565, 2.924, 26.032], [-22.583, 5.254, 29.748], [-22.593, 5.26, 24.755], [-18.504, 2.903, 28.461], [-18.501, 2.909, 26.035], [-18.521, 5.254, 29.727], [-18.534, 5.255, 24.784], [-20.562, 6.425, 28.459], [-20.564, 6.43, 26.033], [-20.542, 8.773, 29.731], [-20.527, 8.775, 24.78], [-14.449, 2.895, 28.464], [-14.447, 2.898, 26.038], [-14.454, 5.255, 29.715], [-14.46, 5.252, 24.803], [-16.494, 6.437, 28.457], [-16.496, 6.445, 26.03], [-16.48, 8.773, 29.749], [-16.469, 8.78, 24.754], [-10.393, 2.895, 28.463], [-10.393, 2.899, 26.037], [-10.385, 5.255, 29.715], [-10.374, 5.252, 24.802], [-12.42, 6.439, 28.453], [-12.419, 6.447, 26.026], [-12.42, 8.772, 29.752], [-12.419, 8.782, 24.75], [0.001, -0.006, 21.41], [-3.555, -0.005, 21.413], [-7.11, -0.005, 21.414], [-10.667, -0.004, 21.413], [0.0, 3.515, 21.414], [-3.556, 3.515, 21.415], [-7.111, 3.514, 21.412], [-10.666, 3.513, 21.41], [-1.777, 1.757, 20.438], [-5.333, 1.757, 20.442], [-8.888, 1.757, 20.445], [-12.444, 1.756, 20.446], [-1.775, 5.276, 20.445], [-5.33, 5.276, 20.442], [-8.886, -1.762, 20.439], [-12.444, -1.762, 20.437], [-1.779, -0.002, 18.275], [-5.335, -0.001, 18.275], [-8.891, -0.001, 18.275], [-12.447, -0.001, 18.274], [-1.779, 3.518, 18.275], [-5.335, 3.518, 18.275], [-8.891, 3.518, 18.274], [-12.447, 3.517, 18.275], [-0.001, 1.759, 18.276], [-3.557, 1.759, 18.277], [-7.113, 1.759, 18.278], [-10.668, 1.759, 18.278], [-0.0, 5.278, 18.278], [-3.556, 5.278, 18.278], [-7.112, -1.76, 18.277], [-10.668, -1.76, 18.276], [0.0, 0.0, 16.102], [-3.556, 0.0, 16.102], [-7.112, 0.0, 16.102], [-10.668, 0.0, 16.102], [0.0, 3.519, 16.102], [-3.556, 3.519, 16.102], [-7.112, 3.519, 16.102], [-10.668, 3.519, 16.102], [-1.778, 1.76, 15.208], [-5.334, 1.76, 15.208], [-8.89, 1.76, 15.208], [-12.446, 1.76, 15.208], [-1.778, 5.279, 15.208], [-5.334, 5.279, 15.208], [-8.89, -1.76, 15.208], [-12.446, -1.76, 15.208], [0.0, 0.0, 13.212], [-3.556, 0.0, 13.212], [-7.112, 0.0, 13.212], [-10.668, 0.0, 13.212], [0.0, 3.519, 13.212], [-3.556, 3.519, 13.212], [-7.112, 3.519, 13.212], [-10.668, 3.519, 13.212], [-1.778, 1.76, 12.316], [-5.334, 1.76, 12.316], [-8.89, 1.76, 12.316], [-12.446, 1.76, 12.316], [-1.778, 5.279, 12.316], [-5.334, 5.279, 12.316], [-8.89, -1.76, 12.316], [-12.446, -1.76, 12.316], [-1.778, 0.0, 10.14], [-5.334, 0.0, 10.14], [-8.89, 0.0, 10.14], [-12.446, 0.0, 10.14], [-1.778, 3.519, 10.14], [-5.334, 3.519, 10.14], [-8.89, 3.519, 10.14], [-12.446, 3.519, 10.14], [0.0, 1.76, 10.14], [-3.556, 1.76, 10.14], [-7.112, 1.76, 10.14], [-10.668, 1.76, 10.14], [0.0, 5.279, 10.14], [-3.556, 5.279, 10.14], [-7.112, -1.76, 10.14], [-10.668, -1.76, 10.14], [0.0, 0.0, 7.966], [-3.556, 0.0, 7.966], [-7.112, 0.0, 7.966], [-10.668, 0.0, 7.966], [0.0, 3.519, 7.966], [-3.556, 3.519, 7.966], [-7.112, 3.519, 7.966], [-10.668, 3.519, 7.966], [-1.778, 1.76, 7.0], [-5.334, 1.76, 7.0], [-8.89, 1.76, 7.0], [-12.446, 1.76, 7.0], [-1.778, 5.279, 7.0], [-5.334, 5.279, 7.0], [-8.89, -1.76, 7.0], [-12.446, -1.76, 7.0]]}, "structure_after_dft": {"cell_A": [[-0.0, 7.039, 0.0], [-14.223, -3.519, 0.0], [0.0, 0.0, 36.752]], "symbols": ["Ga", "Ga", "Te", "Te", "Ga", "Ga", "Te", "Te", "Ga", "Ga", "Te", "Te", "Ga", "Ga", "Te", "Te", "Ga", "Ga", "Te", "Te", "Ga", "Ga", "Te", "Te", "Ga", "Ga", "Te", "Te", "S", "S", "S", "S", "S", "S", "S", "S", "Zr", "Zr", "Zr", "Zr", "Zr", "Zr", "Zr", "Zr", "Si", "Si", "Si", "Si", "Si", "Si", "Si", "Si", "Si", "Si", "Si", "Si", "Si", "Si", "Si", "Si", "Zr", "Zr", "Zr", "Zr", "Zr", "Zr", "Zr", "Zr", "S", "S", "S", "S", "S", "S", "S", "S", "S", "S", "S", "S", "S", "S", "S", "S", "Zr", "Zr", "Zr", "Zr", "Zr", "Zr", "Zr", "Zr", "Si", "Si", "Si", "Si", "Si", "Si", "Si", "Si", "Si", "Si", "Si", "Si", "Si", "Si", "Si", "Si", "Zr", "Zr", "Zr", "Zr", "Zr", "Zr", "Zr", "Zr", "S", "S", "S", "S", "S", "S", "S", "S"], "positions_A": [[-22.564, 2.929, 28.395], [-22.561, 2.933, 25.968], [-22.588, 5.264, 29.673], [-22.6, 5.268, 24.687], [-18.496, 2.913, 28.398], [-18.494, 2.916, 25.972], [-18.525, 5.264, 29.65], [-18.541, 5.262, 24.721], [-20.567, 6.434, 28.398], [-20.57, 6.436, 25.971], [-20.538, 8.783, 29.652], [-20.522, 8.782, 24.719], [-14.444, 2.9, 28.398], [-14.444, 2.9, 25.972], [-14.456, 5.263, 29.63], [-14.463, 5.259, 24.747], [-16.499, 6.449, 28.395], [-16.502, 6.454, 25.968], [-16.476, 8.784, 29.675], [-16.466, 8.787, 24.684], [-10.397, 2.901, 28.398], [-10.399, 2.901, 25.971], [-10.384, 5.263, 29.631], [-10.376, 5.259, 24.745], [-12.419, 6.455, 28.393], [-12.419, 6.461, 25.966], [-12.42, 8.784, 29.683], [-12.421, 8.79, 24.671], [0.0, -0.004, 21.424], [-3.555, -0.002, 21.425], [-7.112, -0.0, 21.426], [-10.668, 0.001, 21.427], [-0.0, 3.52, 21.427], [-3.556, 3.519, 21.426], [-7.112, 3.518, 21.425], [-10.668, 3.516, 21.424], [-1.78, 1.759, 20.451], [-5.337, 1.759, 20.454], [-8.892, 1.759, 20.457], [-12.446, 1.759, 20.458], [-1.776, 5.279, 20.457], [-5.33, 5.279, 20.454], [-8.888, -1.76, 20.451], [-12.446, -1.76, 20.45], [-1.778, -0.001, 18.287], [-5.334, -0.0, 18.287], [-8.89, 0.0, 18.287], [-12.446, 0.001, 18.287], [-1.778, 3.52, 18.287], [-5.334, 3.519, 18.287], [-8.89, 3.518, 18.287], [-12.446, 3.518, 18.287], [-0.0, 1.76, 18.29], [-3.556, 1.759, 18.29], [-7.112, 1.759, 18.291], [-10.668, 1.759, 18.292], [0.0, 5.279, 18.292], [-3.556, 5.279, 18.291], [-7.111, -1.76, 18.29], [-10.668, -1.76, 18.29], [0.0, 0.0, 16.099], [-3.556, 0.0, 16.099], [-7.112, 0.0, 16.099], [-10.668, 0.0, 16.099], [0.0, 3.519, 16.099], [-3.556, 3.519, 16.099], [-7.112, 3.519, 16.099], [-10.668, 3.519, 16.099], [-1.778, 1.76, 15.222], [-5.334, 1.76, 15.222], [-8.89, 1.76, 15.222], [-12.446, 1.76, 15.222], [-1.778, 5.279, 15.222], [-5.334, 5.279, 15.222], [-8.89, -1.76, 15.222], [-12.446, -1.76, 15.222], [0.0, 0.0, 13.242], [-3.556, 0.0, 13.242], [-7.112, 0.0, 13.242], [-10.668, 0.0, 13.242], [0.0, 3.519, 13.242], [-3.556, 3.519, 13.242], [-7.112, 3.519, 13.242], [-10.668, 3.519, 13.242], [-1.778, 1.76, 12.365], [-5.334, 1.76, 12.365], [-8.89, 1.76, 12.365], [-12.446, 1.76, 12.365], [-1.778, 5.279, 12.365], [-5.334, 5.279, 12.365], [-8.89, -1.76, 12.365], [-12.446, -1.76, 12.365], [-1.778, 0.0, 10.174], [-5.334, 0.0, 10.174], [-8.89, 0.0, 10.174], [-12.446, 0.0, 10.174], [-1.778, 3.519, 10.174], [-5.334, 3.519, 10.174], [-8.89, 3.519, 10.174], [-12.446, 3.519, 10.174], [0.0, 1.76, 10.174], [-3.556, 1.76, 10.174], [-7.112, 1.76, 10.174], [-10.668, 1.76, 10.174], [0.0, 5.279, 10.174], [-3.556, 5.279, 10.174], [-7.112, -1.76, 10.174], [-10.668, -1.76, 10.174], [0.0, 0.0, 8.009], [-3.556, 0.0, 8.009], [-7.112, 0.0, 8.009], [-10.668, 0.0, 8.009], [0.0, 3.519, 8.009], [-3.556, 3.519, 8.009], [-7.112, 3.519, 8.009], [-10.668, 3.519, 8.009], [-1.778, 1.76, 7.028], [-5.334, 1.76, 7.028], [-8.89, 1.76, 7.028], [-12.446, 1.76, 7.028], [-1.778, 5.279, 7.028], [-5.334, 5.279, 7.028], [-8.89, -1.76, 7.028], [-12.446, -1.76, 7.028]]}}], "run_times": ["starting structure from the learned potential PET-MAD (124 atoms): 61 s on 16 vCPUs (AMD EPYC).", "r²SCAN+rVV10 relaxation in our DFT code (124 atoms): 1,017 s on 60 vCPUs (Intel Xeon).", "r²SCAN+rVV10 single point in our DFT code (124 atoms): 196 s on 60 vCPUs (AMD EPYC).", "r²SCAN+rVV10 single points on the whole and its two parts in our DFT code (124 atoms): 426 s on 60 vCPUs (Intel Xeon)."]}